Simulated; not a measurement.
{"formula": "Ba3SrCa2S6", "space_group": "C2/m", "property": "effective masses", "method": {"name": "r²SCAN+rVV10 without spin–orbit coupling or phonons, as the bare bands' conductivity masses, averaged over each edge's carriers at 300 K", "program": "The DFT code and BoltzTraP2 26.3.1", "known_error": "In our tests against HSE06 with spin–orbit coupling, r²SCAN's mean masses were 8% off for the electrons of 12 semiconductors and 13% off for the holes of nine, which were mostly too light."}, "notes": ["A carrier's mass is the harmonic mean over directions.", "The distance to the next band is the least at one k-point, among the states within 0.1 eV of the edge.", "Coordinates of k are in the reciprocal axes of the conventional cell.", "The remaining notes are on the crystal's structure and ground state.", "The gap in r²SCAN+rVV10 is typically 20 to 30% too narrow, by our tests."], "values": {"electron_mass_mₑ": 0.44, "electron_masses_by_direction_mₑ": {"at 12° from a": 0.44, "across that direction": 0.45}, "electron_density_of_states_mass_mₑ": 1.1, "effective_density_of_conduction_states_at_300_K_per_cm3": 2.8e+19, "conduction_bottom_at": "zone-boundary point k = (0.5, 0.5, −0.5)", "distance_to_the_next_conduction_band_eV": 0.57, "hole_mass_mₑ": 0.98, "hole_masses_by_direction_mₑ": {"normal to the ab plane": 0.91, "along a": 1.0, "along b": 1.0}, "hole_density_of_states_mass_mₑ": 1.1, "effective_density_of_valence_states_at_300_K_per_cm3": 2.9e+19, "valence_top_at": "Γ", "distance_to_the_next_valence_band_eV": 0.0}, "structure": {"cell": {"a": 7.446, "b": 12.893, "c": 7.492, "beta": 109.36}, "sites": [["Ba", "2a", 0, 0, 0], ["Ba", "4g", 0, 0.3343, 0], ["Sr", "2d", 0, 0.5, 0.5], ["Ca", "4h", 0, 0.167, 0.5], ["S", "4i", 0.2341, 0, 0.726], ["S", "8j", 0.2463, 0.3293, 0.727]], "relaxed_in": "r²SCAN+rVV10", "starting_structure": "a calculated one from the Alexandria database"}, "ground_state": {"method": "r²SCAN+rVV10", "program": "dft", "energy_above_hull_meV_per_atom": 43, "magnetic_order": "none"}, "run_times": {"this_property": ["r²SCAN+rVV10 single point with band energies, 6 runs (12 atoms, 3×3×3 k-mesh): from 11 s (bands at 55 k-points) to 24 s (bands at 297 k-points) on 16 vCPUs (AMD EPYC), summing to 1.8 min.", "BoltzTraP2, band interpolation and Boltzmann transport (12 atoms, 7 bands, 680 irreducible k-points): 37 s on 4 vCPUs (Intel Xeon).", "Together these used 32 vCPU-minutes."]}}